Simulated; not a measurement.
{"formula": "HfTiZn2", "space_group": "P4/mmm", "property": "electric field gradients and quadrupole couplings", "method": {"name": "r²SCAN", "program": "dft", "known_error": "In our tests on 74 crystals, 83 quadrupole couplings of various elements lay typically 10% from the measured ones, and within 25% four times in five, though small ones can be far off."}, "notes": ["The gradients are for atoms at rest. Vzz is the tensor's principal value of largest size. A coupling is the size of eQVzz/h, for the isotope's tabulated quadrupole moment Q (Stone, IAEA, INDC(NDS)-0833, 2021).", "Spin–orbit coupling is left out, which can move the gradients at and beside Hf. In our tests it moved some heavy elements' by next to nothing, and Bi's in Bi₂Se₃ by over half."], "caution": "Some of these results are doubtful; see the notes after them.", "values": {"sites": {"Hf": {"Vzz_1e21_V_per_m2": -1.06, "asymmetry": 0.0, "isotope": "177Hf", "quadrupole_coupling_size_MHz": 86.0, "highest_NQR_line_MHz": 18.4}, "Ti": {"Vzz_1e21_V_per_m2": 0.0}, "Zn": {"Vzz_1e21_V_per_m2": -0.28, "asymmetry": 0.0, "Vzz_axis": "along c (towards a neighbouring Zn)", "isotope": "67Zn", "quadrupole_coupling_size_MHz": 0.813, "highest_NQR_line_MHz": 0.244}}}, "structure": {"cell": {"a": 3.202, "c": 6.401}, "sites": [["Hf", "1a", 0, 0, 0], ["Ti", "1b", 0, 0, 0.5], ["Zn", "2h", 0.5, 0.5, 0.2687]], "relaxed_in": "r²SCAN", "starting_structure": "a calculated one from the Alexandria database"}, "ground_state": {"method": "r²SCAN", "program": "dft", "energy_above_hull_meV_per_atom": 24, "magnetic_order": "none"}, "notes_on_the_results": {"notes": ["At Ti, Vzz is under 0.005 in size, and is counted as zero.", "At Hf, a coarser mesh of k-points may change the gradient by up to a quarter, or by 0.04 × 10²¹ V/m² where it is small."]}, "run_times": {"this_property": ["r²SCAN single point with electric field gradients (4 atoms, 15,000 k-points): 14 s on 16 vCPUs (AMD EPYC).", "r²SCAN single point with electric field gradients (4 atoms, 5,832 k-points): 28 s on 4 vCPUs (AMD EPYC).", "Together these used 5.6 vCPU-minutes."]}}